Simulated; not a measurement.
{"material": "amorphous SiO₂/largely crystalline HfO₂ with an oxide layer of 75% Yb and 25% Ti", "family": "dipole layers between amorphous silica and largely crystalline hafnia", "design": {"dopant": "Ti", "codopant": "Yb", "share": 75}, "added_cations_1e14_per_cm2": {"Ti": 1.81, "Yb": 5.44}, "method": "Learned potentials made this structure. NEP89 quenched the two films, and PET-MAD relaxed them, and then, with every mass set to 25 u, melted the middle of the stack at 5000 K, held it at 3200 K for 4.5 ps, cooled it to 1400 K in 9 ps and then to 100 K, and relaxed it. r²SCAN in VASP at 420 eV (PAW, Γ point, dipole correction) then relaxed it for up to 12 steps, towards 0.12 eV/Å. Atoms tagged 0 stayed where the potentials put them, and those tagged 2 moved as one body. A threshold shift is the vacuum step of a blank, which is the same stack with a layer of HfO₂, less this stack's. The learned potential is poor for open 4f shells, so it melted Lu in place of Yb, and only the DFT relaxation tells the two apart. There Yb is trivalent, with its 4f electrons held in the core, so their levels are left out of the gap. Our DFT code has no PAW file of Eu, Gd or Yb with 4f in the core, so VASP calculated these cells. The undoped ones are our DFT code's.", "check_against_measurements": "This method missed its check: for six elements, differences between mean shifts were 0.32 V off, where 0.25 was allowed and predicting no change gives 0.44. That supports a large change's direction, and not its size. The other quantities are unchecked. Measured with Ti alone, in other stacks: about +0.25 V for 1 nm of its oxide (Maeng et al., Applied Physics Letters 96, 082905, 2010). No measured shift was compared for Yb.", "limits": "There is no silicon channel, gate metal or fixed charge, and the layer was put at the interface by hand. The potentials have no explicit long-range electrostatics. PET-MAD's energies favour large dipoles more than r²SCAN's do, so it probably exaggerates differences between layers. The slab's free faces can set its gap. The melt's height is fixed by an assumed volume for each oxide, which the added thickness mostly repeats.", "note": "This is one small glass. Its step scatters from glass to glass by 0.6 to 1.2 V, depending on the layer, so only the mean of many is a prediction. A state's shares are of its weight inside VASP's PAW spheres, and another division would give other shares.", "zero_of_the_shifts": "The blank only adds HfO₂ to HfO₂, which should shift nothing, yet its vacuum step lies 0.26 ± 0.05 V from that of the stack with no layer, for an unknown cause. So the zero of these shifts is unsure by about that much, and those from the blank were mostly more negative than the measured ones. This layer's mean shift is negative from the blank and positive from the stack with no layer, so the calculation doesn't show which way it moves a threshold.", "threshold_shift_of_all_cells_V": {"mean": -0.137, "standard_error": 0.068, "cells": 126, "mean_from_the_stack_with_no_layer": 0.123}, "r2SCAN": {"vacuum_step_hafnia_less_silica_eV": -2.584, "slab_gap_eV": 2.711, "highest_filled_state_shares": {"O": 0.95, "Si": 0.0, "Hf": 0.0, "Yb": 0.05, "Ti": 0.0}, "lowest_empty_state_shares": {"O": 0.1, "Si": 0.01, "Hf": 0.02, "Yb": 0.02, "Ti": 0.85}, "threshold_shift_V": 0.585, "largest_force_left_eV_per_angstrom": 1.359, "dopants": {"Ti": {"effective_coordination_number": 4.2, "oxygen_bond_angstrom": 1.877, "share_of_its_oxygens_on_Si": 0.8, "share_of_its_oxygens_on_Hf": 0.4}, "Yb": {"effective_coordination_number": 4.76, "oxygen_bond_angstrom": 2.174, "share_of_its_oxygens_on_Si": 0.75, "share_of_its_oxygens_on_Hf": 0.33}}, "Si_O_Si_bridges": 34, "oxygens_on_one_Si": 28, "O_O_bonds": 0}, "HSE06_on_that_structure": {"slab_gap_eV": 4.13}, "structure_from_the_learned_potentials": {"cell_angstrom": [10.5, 10.5, 29.0], "elements": "O O O O Si O O Si O O O Si O O Si O O Si O O O O O O O O O O Si O Si O Si O O Si O Si O O O O Si O Si O O Si O O Si Si Si O O Si O O O O O Si Si O Si Si O Si Si Si O O O O O O O O O O O Hf Hf O Hf Hf O O O O O O O O O O O O O Hf O Hf O Hf O O O Hf O O O O Hf O O O O O Hf O Hf O Hf Hf Hf Hf Hf Hf Hf Hf O O O Hf Hf O O Hf O O O Hf O Hf Yb Yb O O Ti O O O Yb O O O Ti Yb O O O Yb O Yb O", "tags": "101111010100111100110011010010011000100010010101010101110000000101001001112111112221212111222121222222121211122211112212112111112122122222221112111111111111111111111", "positions_angstrom": [[10.349, 5.614, 12.236], [8.316, 8.392, 5.398], [3.141, 2.748, 13.555], [1.387, 9.85, 9.562], [6.166, 0.352, 13.816], [6.365, 0.172, 10.341], [6.318, 6.711, 5.219], [7.365, 3.446, 17.803], [1.421, 1.264, 5.473], [4.254, 1.756, 10.002], [6.534, 1.057, 5.898], [5.37, 5.598, 5.911], [3.838, 7.371, 11.373], [4.052, 5.299, 9.754], [10.08, 6.89, 11.214], [1.526, 0.53, 13.18], [9.181, 1.003, 5.539], [1.27, 0.757, 8.77], [7.952, 5.18, 13.268], [5.833, 5.594, 11.618], [0.269, 9.429, 5.674], [5.67, 9.144, 5.706], [0.279, 8.952, 14.65], [3.184, 7.564, 8.741], [2.613, 5.385, 7.514], [6.265, 7.158, 13.638], [7.86, 4.992, 8.075], [8.038, 2.604, 7.256], [3.863, 4.2, 13.836], [3.978, 0.631, 5.674], [2.709, 4.539, 6.13], [9.274, 6.23, 9.959], [4.249, 5.807, 11.283], [3.137, 3.019, 6.427], [5.168, 0.045, 7.971], [8.206, 8.943, 8.298], [1.192, 1.954, 9.848], [0.126, 0.5, 6.057], [1.202, 4.577, 5.538], [2.591, 0.856, 7.843], [7.199, 4.989, 18.309], [9.595, 8.329, 7.72], [6.825, 8.054, 5.98], [3.429, 5.05, 12.494], [2.78, 1.459, 6.342], [3.855, 9.835, 10.574], [8.992, 4.563, 5.736], [6.393, 5.59, 13.144], [10.44, 6.802, 5.745], [9.392, 1.374, 11.122], [10.389, 5.257, 6.218], [1.64, 9.769, 14.247], [3.793, 6.082, 8.355], [1.042, 7.479, 10.78], [9.633, 3.678, 9.886], [10.407, 2.523, 10.746], [3.939, 5.173, 5.242], [8.042, 10.459, 7.733], [7.034, 8.044, 7.609], [0.086, 0.824, 7.669], [4.993, 6.322, 7.312], [9.786, 8.22, 6.104], [7.77, 4.099, 6.726], [8.319, 8.804, 9.839], [9.235, 4.966, 8.945], [4.968, 0.36, 9.605], [6.305, 4.276, 6.067], [5.329, 0.082, 6.348], [9.575, 5.192, 13.584], [7.97, 1.132, 6.621], [10.423, 5.112, 7.853], [1.483, 2.78, 16.449], [5.548, 9.864, 14.952], [10.246, 3.728, 19.875], [5.718, 7.085, 23.727], [9.931, 5.548, 17.879], [4.741, 3.653, 20.114], [6.964, 7.059, 19.656], [4.437, 10.472, 20.139], [3.356, 4.532, 15.352], [8.481, 1.834, 21.964], [1.761, 8.831, 23.353], [4.347, 0.082, 22.254], [2.097, 9.584, 18.51], [9.595, 3.584, 22.253], [5.592, 5.514, 19.617], [5.759, 5.328, 21.771], [9.772, 10.308, 20.089], [6.943, 1.693, 14.303], [5.029, 8.727, 17.936], [8.16, 7.08, 23.779], [2.908, 0.081, 23.777], [3.232, 5.332, 21.965], [0.019, 1.288, 17.958], [0.468, 7.084, 23.725], [4.212, 5.575, 18.086], [5.718, 3.581, 23.728], [0.511, 8.83, 21.768], [2.909, 3.581, 23.781], [1.76, 5.331, 23.353], [8.16, 0.081, 23.777], [7.013, 8.83, 23.354], [1.868, 7.14, 19.587], [1.761, 1.829, 23.353], [4.531, 7.224, 20.104], [0.509, 5.332, 21.767], [7.727, 9.072, 18.539], [0.572, 8.793, 19.607], [6.73, 0.562, 19.419], [3.232, 1.833, 21.964], [8.483, 8.831, 21.964], [8.48, 5.332, 21.963], [8.452, 7.032, 18.242], [8.005, 0.48, 16.611], [2.375, 7.167, 16.65], [9.756, 7.086, 20.091], [8.159, 3.583, 23.78], [5.759, 1.823, 21.771], [3.341, 7.563, 18.236], [0.508, 1.823, 21.769], [1.014, 2.409, 13.976], [8.439, 3.369, 16.512], [7.012, 1.83, 23.355], [5.994, 8.982, 19.724], [1.914, 0.808, 17.387], [0.592, 5.539, 19.705], [3.212, 3.902, 17.219], [10.333, 3.363, 17.891], [4.346, 3.583, 22.257], [5.104, 1.76, 19.486], [2.909, 7.081, 23.778], [5.76, 8.829, 21.77], [7.326, 9.844, 13.184], [9.597, 0.082, 22.252], [7.012, 5.331, 23.355], [3.232, 8.832, 21.964], [0.468, 3.583, 23.723], [4.347, 7.083, 22.254], [5.719, 0.083, 23.726], [0.468, 0.082, 23.725], [9.721, 6.388, 14.669], [8.608, 0.5, 18.639], [10.138, 8.326, 17.877], [9.597, 7.082, 22.252], [8.163, 10.244, 11.204], [3.186, 1.363, 11.715], [8.36, 2.565, 18.759], [5.913, 2.764, 17.751], [8.414, 1.809, 15.368], [5.486, 4.464, 13.93], [1.698, 4.415, 18.371], [7.892, 7.587, 16.34], [0.424, 7.408, 16.082], [2.115, 0.043, 15.649], [0.82, 2.902, 12.07], [10.103, 3.838, 14.255], [2.467, 8.443, 10.116], [4.632, 8.735, 12.82], [9.949, 1.301, 14.747], [3.474, 1.958, 18.068], [9.214, 7.965, 12.093], [6.621, 9.231, 16.601], [2.812, 8.82, 13.703], [8.354, 7.982, 13.961], [4.912, 0.499, 12.807]]}, "structure_after_r2SCAN": {"cell_angstrom": [10.5, 10.5, 29.0], "elements": "O O O O Si O O Si O O O Si O O Si O O Si O O O O O O O O O O Si O Si O Si O O Si O Si O O O O Si O Si O O Si O O Si Si Si O O Si O O O O O Si Si O Si Si O Si Si Si O O O O O O O O O O O Hf Hf O Hf Hf O O O O O O O O O O O O O Hf O Hf O Hf O O O Hf O O O O Hf O O O O O Hf O Hf O Hf Hf Hf Hf Hf Hf Hf Hf O O O Hf Hf O O Hf O O O Hf O Hf Yb Yb O O Ti O O O Yb O O O Ti Yb O O O Yb O Yb O", "tags": "101111010100111100110011010010011000100010010101010101110000000101001001112111112221212111222121222222121211122211112212112111112122122222221112111111111111111111111", "positions_angstrom": [[10.271, 5.751, 12.247], [8.316, 8.392, 5.398], [3.117, 3.058, 13.526], [1.29, 9.836, 9.512], [6.094, 0.951, 13.689], [6.177, -0.1, 10.473], [6.318, 6.711, 5.219], [7.298, 4.137, 17.51], [1.421, 1.264, 5.473], [4.414, 1.843, 9.891], [6.534, 1.057, 5.898], [5.37, 5.598, 5.911], [3.914, 7.57, 11.246], [4.044, 5.342, 9.764], [10.021, 7.007, 11.193], [1.685, 0.814, 12.91], [9.181, 1.003, 5.539], [1.27, 0.757, 8.77], [7.884, 5.574, 13.372], [5.858, 5.692, 11.524], [0.269, 9.429, 5.674], [5.67, 9.144, 5.706], [0.698, 9.28, 14.447], [3.148, 7.567, 8.712], [2.613, 5.385, 7.514], [6.074, 7.36, 13.463], [7.86, 4.992, 8.075], [8.038, 2.604, 7.256], [3.808, 4.505, 13.782], [3.978, 0.631, 5.674], [2.709, 4.539, 6.13], [9.267, 6.262, 9.951], [4.282, 6.003, 11.211], [3.137, 3.019, 6.427], [5.168, 0.045, 7.971], [8.206, 8.943, 8.298], [1.205, 1.963, 9.858], [0.126, 0.5, 6.057], [1.202, 4.577, 5.538], [2.591, 0.856, 7.843], [7.15, 5.687, 18.044], [9.595, 8.329, 7.72], [6.825, 8.054, 5.98], [3.426, 5.308, 12.409], [2.78, 1.459, 6.342], [3.722, 10.027, 10.464], [8.992, 4.563, 5.736], [6.298, 5.785, 13.076], [10.44, 6.802, 5.745], [9.391, 1.376, 11.113], [10.389, 5.257, 6.218], [1.98, 10.165, 14.06], [3.793, 6.082, 8.355], [1.016, 7.548, 10.814], [9.602, 3.677, 9.879], [10.398, 2.556, 10.747], [3.939, 5.173, 5.242], [8.042, 10.459, 7.733], [7.034, 8.044, 7.609], [0.086, 0.824, 7.669], [4.993, 6.322, 7.312], [9.786, 8.22, 6.104], [7.77, 4.099, 6.726], [8.312, 8.876, 9.846], [9.235, 4.966, 8.945], [4.938, 0.374, 9.574], [6.305, 4.276, 6.067], [5.329, 0.082, 6.348], [9.528, 5.401, 13.613], [7.97, 1.132, 6.621], [10.423, 5.112, 7.853], [1.405, 3.364, 16.191], [5.437, 11.182, 15.142], [10.142, 4.456, 19.635], [5.668, 7.816, 23.412], [9.883, 6.243, 17.637], [4.672, 4.37, 19.824], [6.912, 7.779, 19.38], [4.387, 11.178, 19.847], [3.31, 5.051, 15.219], [8.43, 2.564, 21.65], [1.71, 9.561, 23.039], [4.297, 0.813, 21.939], [2.041, 10.248, 18.196], [9.544, 4.314, 21.939], [5.558, 6.222, 19.328], [5.708, 6.059, 21.456], [9.708, 10.991, 19.792], [7.245, 2.155, 13.739], [5.021, 9.406, 17.651], [8.11, 7.81, 23.465], [2.858, 0.812, 23.463], [3.181, 6.063, 21.651], [-0.024, 1.98, 17.755], [0.417, 7.814, 23.411], [4.164, 6.258, 17.862], [5.668, 4.312, 23.414], [0.46, 9.56, 21.454], [2.858, 4.312, 23.467], [1.71, 6.062, 23.039], [8.109, 0.812, 23.463], [6.962, 9.561, 23.04], [1.807, 7.843, 19.325], [1.71, 2.56, 23.039], [4.491, 7.937, 19.819], [0.458, 6.063, 21.452], [7.694, 9.773, 18.228], [0.5, 9.49, 19.294], [6.663, 1.247, 19.117], [3.181, 2.563, 21.65], [8.432, 9.561, 21.65], [8.43, 6.063, 21.649], [8.399, 7.717, 18.004], [7.985, 1.258, 16.366], [2.397, 7.738, 16.465], [9.701, 7.799, 19.801], [8.109, 4.314, 23.466], [5.708, 2.554, 21.457], [3.308, 8.303, 18.009], [0.458, 2.553, 21.455], [1.083, 2.553, 13.928], [8.381, 4.045, 16.255], [6.961, 2.56, 23.041], [5.966, 9.702, 19.415], [1.865, 1.507, 17.119], [0.542, 6.237, 19.408], [3.217, 4.566, 17.103], [10.24, 4.025, 17.655], [4.295, 4.313, 21.943], [5.056, 2.46, 19.221], [2.858, 7.812, 23.464], [5.709, 9.56, 21.456], [7.0, 9.994, 13.3], [9.547, 0.813, 21.938], [6.961, 6.062, 23.041], [3.181, 9.562, 21.649], [0.418, 4.314, 23.408], [4.296, 7.814, 21.94], [5.668, 0.813, 23.412], [0.417, 0.812, 23.411], [9.733, 6.617, 14.66], [8.544, 1.216, 18.336], [10.094, 8.977, 17.578], [9.546, 7.813, 21.937], [8.171, 10.235, 11.278], [3.191, 1.731, 11.544], [8.274, 3.264, 18.508], [5.811, 3.505, 17.501], [8.562, 2.464, 14.969], [5.446, 4.657, 13.887], [1.61, 5.043, 18.125], [7.804, 8.189, 16.089], [0.455, 7.867, 15.891], [2.146, 0.794, 15.335], [0.79, 3.066, 12.02], [9.923, 3.937, 14.16], [2.416, 8.488, 10.069], [4.866, 9.166, 12.332], [9.99, 1.483, 14.609], [3.387, 2.62, 17.879], [9.147, 8.106, 12.094], [6.627, 9.983, 16.297], [3.282, 9.351, 13.641], [8.075, 7.961, 13.912], [4.953, 1.002, 12.566]]}, "run_times": ["melt and quench of 2 cells with the learned potential PET-MAD, 64 runs (165 atoms): 2,220 to 6,643 s each on 4 vCPUs (AMD EPYC, Intel Xeon).", "r²SCAN relaxation in VASP, 127 runs (165 atoms): 1,233 to 15,288 s each on 16 vCPUs (AMD EPYC, Intel Xeon).", "HSE06 single point in VASP, 4 runs (165 atoms): 1,239 to 1,842 s each on 16 vCPUs (AMD EPYC, Intel Xeon)."]}